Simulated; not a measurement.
{"formula": "Li2BaGeS4", "space_group": "I-42m", "property": "band gap", "method": {"name": "HSE06, without phonons or spin–orbit coupling, but for the values that name the coupling", "program": "dft", "known_error": "In our tests on 150 semiconductors to which it gave 1 to 4 eV, HSE06 missed the measured gap by 0.3 eV on average, and was up to about 1 eV too narrow in ionic ones."}, "notes": ["Coordinates of k are in the reciprocal axes of the conventional cell."], "structure": {"cell": {"a": 6.667, "c": 8.141}, "sites": [["Li", "4d", 0, 0.5, 0.25], ["Ba", "2a", 0, 0, 0], ["Ge", "2b", 0, 0, 0.5], ["S", "8i", 0.1916, 0.1916, 0.3415]], "relaxed_in": "r²SCAN", "starting_structure": "a calculated one, made by putting other elements into a structure from the Materials Project or the Crystallography Open Database and relaxing it with the learned potential PET-OMat"}, "values": {"band_gap_eV": 3.25, "gap_type": "direct", "valence_top_at": "zone-boundary point k = (0, 0, 1)", "conduction_bottom_at": "zone-boundary point k = (0, 0, 1)", "least_direct_gap_eV": 3.25, "band_gap_with_spin_orbit_eV": 3.25}, "measured": ["Measured: band gap 3.66 eV (powder).", "Measured: band gap 3.66 eV (tetragonal)."], "ground_state": {"method": "r²SCAN", "program": "dft", "energy_above_hull_meV_per_atom": 0, "band_gap_eV": 2.58, "magnetic_order": "none"}, "notes_on_the_results": {"notes": ["Spin–orbit coupling doesn't change the gap in r²SCAN on this structure, and so is taken not to change HSE06's."]}, "run_times": {"this_property": ["HSE06 single point with band energies (8 atoms, 75 k-points, bands at 4 k-points): 17 s on 16 vCPUs (AMD EPYC).", "r²SCAN+SOC single point with band energies (8 atoms, 75 k-points, with a search for the band edges over many further k-points): 13 s on 16 vCPUs (AMD EPYC).", "Together these used 8.0 vCPU-minutes.", "Of these, the runs added for a study of the band edges with spin–orbit coupling (methods run: r²SCAN+SOC) used 3.5 vCPU-minutes.", "A calculation may also rest on runs that weren't added for it."]}}